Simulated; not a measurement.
{"step": "HN(CH3)2* → CH3NHCH2* + H*", "face": "Ni(111)", "about": "Part of a network of reactions for the thermal atomic layer deposition of Ni on itself. The slab was cut from the crystal at rev-vdW-DF2's lattice (a = 3.497 Å), and is 6.1 Å thick, with its lowest 50% of atoms held. It's a magnet in rev-vdW-DF2, with up to 0.7 μB on an atom, and the learned potentials that proposed its structures take no spin. In rev-vdW-DF2's tests of this slab with Cl, CO and an adatom, a finer k-mesh than the energies' moved an energy of adsorption by up to 0.01 eV (0.8%), a wider cell (where the site was the same) by 0.007 eV (0.4%), and more held layers by 0.01 eV (0.6%), where the percentages are of those energies' mean size. r²SCAN+rVV10 makes the clean slab a stronger magnet than rev-vdW-DF2 does (0.81 μB an atom against 0.65), and can stand apart on it: counted from CH₄ and H₂, it puts a C atom 0.48 eV higher, against at most 0.13 on the pure metals without spin.", "method": "Plane-wave PAW DFT in our DFT code. rev-vdW-DF2 made the structures and vibrations, from starts that learned potentials proposed, and r²SCAN+rVV10, optB88-vdW and RPBE are single points on those structures. optB88-vdW is close kin to rev-vdW-DF2, so their agreement shows little, and RPBE has no dispersion, so it binds large fragments too weakly. A star marks what is adsorbed. Each fragment is alone in its cell on a clean face, where a film that grows is crowded and rough. Energies are electronic, with no zero-point energy unless they say so. The slab is Ni64, with its lowest 32 atoms held, in a cell of 0.85 nm² by 22.5 Å, with a dipole correction. Its k-mesh is 2×2 shifted for structures and 3×3 shifted for energies, which are extrapolated from a Gaussian smearing of 0.2 eV. Each energy had a search for lower electronic states. rev-vdW-DF2's also tested for a magnet, and the other methods have spin only where it found one. Wavenumbers are with the slab held still, so by the reduced mass the stretch of a bond to one of its atoms is too low, by up to about half where that atom is much the lighter. Reactants and products are each at their lowest found, and apart, from runs that aren't among those timed here. Free molecules and solids were relaxed in rev-vdW-DF2 too, in cells and meshes of their own, and each method has one cutoff for them and the slab. Atoms count as bonded within 1.22 times the sum of their covalent radii plus 0.1 Å, and hollows of different stacking aren't told apart.", "search": "The learned potential PET-MAD began 18 scans and 40 guesses with the bonds half made, and refined the lowest, which it also tried at 24 other places. Another learned potential climbed from 32 copies of the lowest tops. DFT tried 1 of the lowest paths, and a lower one may exist. Moves between sites and conformers are taken to be faster than the step. One calculator jumped between all these structures, which is the likely cause of any warning on its trajectory's energy.", "known_errors": ["Against 15 barriers of small molecules on Ru, Rh, Ir and NiAl, derived from measurements (three are those of functionals that match molecular beams, one of them RPBE), the mean absolute error was 0.41 eV (46% of the mean size) in rev-vdW-DF2, 0.50 (55%) in r²SCAN+rVV10, 0.35 (39%) in optB88-vdW and 0.16 (18%) in RPBE. On average rev-vdW-DF2 put the 7 from the gas 0.56 eV (77%) too low, the 5 splittings on the surface 0.29 eV (31%) too low and the 3 recombinations 0.28 eV (22%) too high. In rev-vdW-DF2, 29 differences between them of over 0.2 eV (0.87 on average) were 58% off, and 86% had the right sign. So rev-vdW-DF2 missed our pass mark (0.2 eV and 25%, with differences under 50% off and 85% right in sign). RPBE met it. Trends between faces are barely tested. No measured case had a halogen, a precursor or a large ligand, or was on Mo or a silicide.", "A random 162 steps were searched again on PET-MAD alone, about three times as hard and from another seed. In rev-vdW-DF2 its top was over 0.1 eV lower (about 14% of a typical barrier) in 24, and that much higher in 11. Only 10 of the lower ones were converged saddles that lead to the products, and those were at most 0.5 eV lower.", "As a test of the program alone, VASP made r²SCAN+rVV10 single points on the same structures for 1099 steps of smaller fragments without spin. Its barriers differed from our DFT code's by a mean 0.004 eV (0.6% of their mean size), and by at most 0.03."], "outcome": "The top is a saddle that was converged on DFT's forces, with a negative curvature along its mode. DFT relaxations from its two sides gave the structures before and after it. Those could stop at 0.05 eV/Å, so either may be a shelf and no true minimum.", "top_above_the_reactants_eV": {"rev-vdW-DF2": 0.83, "r²SCAN+rVV10": 0.87, "optB88-vdW": 0.94, "RPBE": 1.05, "range": "0.22 eV, 24% of their mean size (0.11 eV without RPBE)"}, "top_above_the_free_molecule_eV": {"rev-vdW-DF2": -0.36, "r²SCAN+rVV10": -0.45, "optB88-vdW": -0.31, "RPBE": 0.76, "range": "1.21 eV, 257% of their mean size (0.14 eV without RPBE)", "signs": "differ, but only by RPBE's"}, "reaction_energy_eV": {"rev-vdW-DF2": 0.01, "r²SCAN+rVV10": 0.01, "optB88-vdW": 0.14, "RPBE": 0.33, "range": "0.32 eV, 261% of their mean size (0.13 eV without RPBE)", "signs": "too near zero to tell"}, "rates": {"about": "By transition-state theory, at kT/h over the highest in free energy of the top and the two sides, with no tunnelling, diffusion or count of equivalent paths. Where two fragments meet, a constant is per site, and is to be multiplied by both coverages. The adsorbate's atoms vibrate harmonically on a rigid slab, with imaginary modes and those under 50 cm⁻¹ raised to that, which understates the entropy of what is loosely bound.", "°C": [200, 300, 400], "forward": {"rev-vdW-DF2_zero_point_change_to_the_top_eV": -0.18, "rev-vdW-DF2_prefactor_over_the_top_at_300_°C_per_s": "2.0e+12", "log10_rate_constant_per_s": {"rev-vdW-DF2": [5.3, 6.6, 7.5], "r²SCAN+rVV10": [4.9, 6.2, 7.2], "optB88-vdW": [4.1, 5.6, 6.7], "RPBE": [2.9, 4.6, 5.8], "range": [2.4, 2.0, 1.7], "range_without_RPBE": [1.2, 1.0, 0.8]}}, "backward": {"rev-vdW-DF2_zero_point_change_to_the_top_eV": 0.01, "rev-vdW-DF2_prefactor_over_the_top_at_300_°C_per_s": "8.3e+12", "log10_rate_constant_per_s": {"rev-vdW-DF2": [4.0, 5.6, 6.7], "r²SCAN+rVV10": [3.6, 5.3, 6.4], "optB88-vdW": [4.3, 5.8, 6.9], "RPBE": [5.1, 6.5, 7.5], "range": [1.5, 1.2, 1.1], "range_without_RPBE": [0.7, 0.5, 0.5]}}, "from_the_gas": {"about": "Of an ideal gas that is trapped at every collision, and then either leaves or takes this step, on 15 sites a nm².", "collisions_per_site_and_s_at_10_Pa": [12000.0, 11000.0, 10000.0], "log10_chance_per_collision": {"rev-vdW-DF2": [-0.3, -0.8, -1.2], "r²SCAN+rVV10": [0.0, -0.2, -0.6], "optB88-vdW": [-0.6, -1.1, -1.5], "RPBE": [-11.9, -10.6, -9.6], "range": [11.9, 10.4, 9.0], "range_without_RPBE": [0.6, 0.9, 0.9]}}}, "in_rev-vdW-DF2": {"apart": {"HN(CH3)2*": "N to 1 Ni", "CH3NHCH2*": "C to 2 Ni; N to 1 Ni", "H*": "H to 3 Ni"}, "along_the_path": {"before": {"eV_against_the_top_on_the_structures_mesh": -0.81, "parting_C1–H3_Å": 1.1, "bonded": "N to 1 Ni"}, "top": {"eV_against_the_top_on_the_structures_mesh": 0.0, "parting_C1–H3_Å": 1.5, "bonded": "C to 1 Ni; H to 1 Ni; N to 1 Ni"}, "after": {"eV_against_the_top_on_the_structures_mesh": -0.78, "parting_C1–H3_Å": 2.85, "bonded": "C to 2 Ni; H to 3 Ni; N to 1 Ni"}}, "at_the_top": {"bonds_to_the_slab_Å": {"C1–Ni(s)": [2.1], "H3–Ni(s)": [1.57], "N5–Ni(s)": [2.03]}, "own_bonds_Å": {"C1–N5": 1.47, "N5–C7": 1.48}, "bader_charge_e": -0.01, "bader_charges_e": {"C1": 0.15, "N5": -0.96, "C7": 0.3}, "work_function_eV": {"clean": 5.33, "with_it": 3.99}, "d_band_centre_of_the_bonded_atoms_when_clean_eV": -1.46, "moment_of_the_cell_μB": {"clean": 41.45, "with_it": 40.69}, "largest_move_of_a_slab_atom_Å": 0.14, "wavenumbers_cm-1": "990i 79 117 134 200 244 324 365 441 591 689 821 919 1008 1077 1116 1133 1218 1379 1381 1400 1434 1438 1638 2913 2946 2991 3006 3031 3322", "structure_Å": "C1 0.00 0.00 2.15; H2 0.59 0.92 2.31; H3 -1.14 -0.14 1.19; H4 -0.77 -0.07 2.94; N5 0.85 -1.20 2.11; H6 1.81 -0.94 2.35; C7 0.39 -2.30 2.99; H8 0.35 -1.97 4.04; H9 -0.61 -2.62 2.66; H10 1.08 -3.15 2.88; Ni(s) -0.20 0.54 0.14; Ni(s) 1.05 -1.62 0.13"}}, "notes": ["No barrier was sought between the gas and its adsorbed state."], "run_times": ["a search for a fragment's poses with the learned potential PET-MAD (74 atoms): 719 s on 16 vCPUs (Intel Xeon).", "a search for a step's saddles with the learned potential PET-MAD (74 atoms): 729 s on 16 vCPUs (AMD EPYC).", "rev-vdW-DF2 search for a saddle and its ends in our DFT code, with the learned potential PET-MAD choosing the steps (74 atoms): 703 s on 16 vCPUs (AMD EPYC).", "rev-vdW-DF2 relaxation of a slab in our DFT code (64 atoms): 78 s on 16 vCPUs (AMD EPYC).", "rev-vdW-DF2 single point on a slab in our DFT code, with a search for lower electronic states, 3 runs (64 to 74 atoms): 145 to 287 s each on 16 vCPUs (AMD EPYC, Intel Xeon).", "r²SCAN+rVV10 single point on a slab in our DFT code, with a search for lower electronic states, 2 runs (64 to 74 atoms): 550 to 910 s each on 16 vCPUs (Intel Xeon).", "optB88-vdW single point on a slab in our DFT code, with a search for lower electronic states, 2 runs (64 to 74 atoms): 158 to 224 s each on 16 vCPUs (AMD EPYC).", "RPBE single point on a slab in our DFT code, with a search for lower electronic states, 2 runs (64 to 74 atoms): 316 to 496 s each on 16 vCPUs (Intel Xeon).", "searches for saddles and their ends with a learned potential, and not DFT (74 atoms): 14 s on one shared H100.", "rev-vdW-DF2 force constants of an adsorbate by finite differences in our DFT code, 2 runs (74 atoms): 1,130 to 1,803 s each on 16 vCPUs (AMD EPYC, Intel Xeon)."]}